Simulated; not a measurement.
{"formula": "CaP2O6", "space_group": "Cc", "property": "band gap under pressure", "method": {"name": "r²SCAN, from cells of slightly less and more volume with the shape and atoms relaxed, at 0 K", "program": "dft", "known_error": "In our tests of r²SCAN on nine mostly stiff crystals without moments, the gap's dE/d ln V was on average 1.0 eV from the measured one and its dE/dP 7 meV per GPa, though a soft crystal's error per GPa can be many times that."}, "notes": ["The remaining notes are on the crystal's structure and ground state.", "A real form can lie above another if it is made at high pressure or temperature. DFT can also misrank two forms, as r²SCAN puts rutile above anatase, and hcp Co above bcc.", "The gap in r²SCAN is typically 20 to 30% too narrow, by our tests."], "structure": {"cell": {"a": 13.694, "b": 20.015, "c": 6.757, "beta": 94.62}, "sites": [["Ca", "4a", 0, 0.0526, 0], ["Ca", "4a", -0.0005, 0.432, 0.508], ["Ca", "4a", 0.2429, 0.3096, 0.5157], ["Ca", "4a", 0.2569, 0.1919, 0.9923], ["P", "4a", 0.0733, 0.2939, 0.1738], ["P", "4a", 0.0854, 0.1681, 0.6642], ["P", "4a", 0.1696, 0.0703, 0.3736], ["P", "4a", 0.1854, 0.4452, 0.8353], ["P", "4a", 0.3173, 0.445, 0.1964], ["P", "4a", 0.3497, 0.0674, 0.6288], ["P", "4a", 0.4196, 0.1774, 0.3646], ["P", "4a", 0.4368, 0.3131, 0.8367], ["O", "4a", 0.0163, 0.2299, 0.2362], ["O", "4a", 0.0295, 0.3059, 0.951], ["O", "4a", 0.0558, 0.3516, 0.3047], ["O", "4a", 0.0768, 0.146, 0.873], ["O", "4a", 0.1029, 0.0159, 0.2922], ["O", "4a", 0.109, 0.4895, 0.9065], ["O", "4a", 0.1126, 0.1048, 0.5414], ["O", "4a", 0.1565, 0.2236, 0.6451], ["O", "4a", 0.1522, 0.3902, 0.6963], ["O", "4a", 0.1785, 0.2745, 0.1696], ["O", "4a", 0.2069, 0.1196, 0.2351], ["O", "4a", 0.2505, 0.4124, 0.0183], ["O", "4a", 0.2586, 0.0347, 0.502], ["O", "4a", 0.2658, 0.4856, 0.7288], ["O", "4a", 0.3183, 0.1124, 0.7867], ["O", "4a", 0.3172, 0.4007, 0.3732], ["O", "4a", 0.3396, 0.2787, 0.8297], ["O", "4a", 0.3515, 0.2301, 0.4209], ["O", "4a", 0.4037, 0.1073, 0.4674], ["O", "4a", 0.4174, 0.0121, 0.6981], ["O", "4a", 0.4175, 0.4629, 0.1406], ["O", "4a", 0.4217, 0.1623, 0.1483], ["O", "4a", 0.4393, 0.3802, 0.745], ["O", "4a", 0.4789, 0.3134, 0.0656]], "relaxed_in": "r²SCAN", "starting_structure": "a measured one from the Crystallography Open Database"}, "values": {"gap_slope_with_pressure_meV_per_GPa": 60.8, "gap_slope_with_log_volume_eV": -3.74, "least_direct_gap_slope_with_log_volume_eV": -3.8, "hydrostatic_bulk_modulus_GPa": 61.6}, "ground_state": {"method": "r²SCAN", "program": "dft", "energy_above_hull_meV_per_atom": 18, "band_gap_eV": 6.52, "magnetic_order": "none"}, "notes_on_the_results": {"notes": ["With 2% less and more volume (steps of 0.02 in ln V), and the shape and atoms relaxed, the pressure changes by +1.29 and −1.17 GPa, which is a bulk modulus of 61.6 GPa. Each 1% of volume changes a by 0.35%, b by 0.34% and c by 0.33%, and the angles too.", "The r²SCAN gap changes by +75 meV when squeezed and by −75 meV when stretched, so dE/d ln V is −3.74 eV and dE/dP is 60.8 meV per GPa.", "The least direct gap changes by +76 meV when squeezed and by −76 meV when stretched, so its dE/d ln V is −3.80 eV and its dE/dP is 61.7 meV per GPa.", "The remaining notes are on the crystal's structure and ground state.", "The crystal lies 18 meV per atom above another structure of this formula, a measured one (COD 4000621) in space group Cc too but with its atoms arranged differently."]}, "run_times": {"this_property": ["r²SCAN relaxation in a fixed cell, 7 runs (72 atoms, 45 k-points): from 1.8 min (5 steps) to 5.5 min (7 steps) on 16 vCPUs, summing to 26 min.", "r²SCAN single point with band energies, 3 runs (72 atoms, 12 k-points, bands at 32 k-points): 61 s to 1.9 min each on 16 vCPUs, summing to 4.5 min.", "Together these used 8.1 vCPU-hours."]}}